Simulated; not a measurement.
{"formula": "Cs2SO4", "space_group": "Pnma", "property": "relaxed structure and ground state", "method": {"name": "AM05", "program": "VASP 6.6.1", "in_general": "The crystal is relaxed with density functional theory in VASP, a plane-wave PAW code, using AM05, a GGA functional, with spin. DFT starts from a learned potential's guess (PET-MAD or PET-OMat) where that lies near the starting structure, and from the starting structure too where the guess goes far. A few collinear magnetic orders are tried wherever a moment survives, and the relaxation keeps the starting symmetry unless such an order lowers it. All this is at 0 K, for perfectly ordered crystals, without zero-point energy, spin–orbit coupling, a Hubbard U or long-range dispersion forces. VASP gives the energies, forces and stresses, and our own optimiser moves the atoms and the cell, with the stress corrected for the finite cutoff."}, "values": {"volume_Å3_per_atom": 20.9, "density_g_per_cm3": 4.11, "band_gap_eV": 5.2, "least_direct_gap_eV": 5.2, "magnetic_order": "none"}, "structure": {"cell": {"a": 8.437, "b": 6.276, "c": 11.05}, "sites": [["Cs", "4c", 0.0097, 0.25, 0.1944], ["Cs", "4c", 0.3318, 0.25, 0.9094], ["S", "4c", 0.2603, 0.25, 0.5832], ["O", "4c", 0.2053, 0.25, 0.4542], ["O", "4c", 0.4365, 0.25, 0.5884], ["O", "8d", 0.1973, 0.0554, 0.6448]], "relaxed_in": "AM05", "starting_structure": "a measured one from the Crystallography Open Database", "before_relaxation": {"space_group": "Pnma", "cell": {"a": 8.239, "b": 6.256, "c": 10.937}, "sites": [["Cs", "4c", 0.0112, 0.25, 0.2015], ["Cs", "4c", 0.323, 0.25, 0.9094], ["S", "4c", 0.2594, 0.25, 0.5827], ["O", "4c", 0.2023, 0.25, 0.4546], ["O", "4c", 0.4374, 0.25, 0.5867], ["O", "8d", 0.1961, 0.0576, 0.6446]]}}, "measured": ["Measured at an unlisted temperature: a = 8.239 Å, b = 6.256 Å and c = 10.937 Å (Weber et al., Journal of Physics: Condensed Matter 1, 8543, 1989; COD 1530987). The relaxed volume is 3.8% larger. In the measured cell, the relaxed fractional coordinates put every atom within 0.08 Å of its measured place."], "notes_on_the_results": {"notes": ["Relaxed Cs₂SO₄: space group Pnma, 28 atoms in the primitive cell, 20.90 Å³ per atom, 4.11 g/cm³", "Neighbours: Cs1 has 9 O at 3.05 to 3.38 Å. Cs2 has 11 O at 3.19 to 3.66 Å [2 more O at 4.35 Å]. S has 4 O (1 at 1.49 and 3 at 1.50 Å). O1 has 1 S at 1.50 Å and 5 Cs at 3.05 to 3.49 Å. O2 has 1 S at 1.49 Å and 5 Cs at 3.19 to 3.66 Å. O3 has 1 S at 1.50 Å and 5 Cs at 3.14 to 3.37 Å. The shortest Cs–S distance is 3.62 Å.", "Elemental S couldn't be calculated in AM05, so there is no formation energy.", "Elemental O couldn't be calculated in AM05, so there is no formation energy.", "Magnetism: no moments survive from a start with parallel spins.", "Band gap (AM05): 5.20 eV, direct, at Γ. The valence bands are as high at a point near k = (0, 0.27, 0), to within 0.01 eV. Here k is in the reciprocal axes of the conventional cell."]}, "run_times": {"this_calculation": ["VASP, AM05 single point, 2 runs (28 atoms): 84 s (36 k-points) and 2.3 min (12 k-points, spin-polarised, light settings) on 32 vCPUs (AMD EPYC).", "The learned potential PET-OMat, finite-difference Hessian to precondition DFT's relaxation (28 atoms): 7 s on 4 vCPUs (AMD EPYC).", "VASP, AM05 relaxation (28 atoms, 12 k-points, 4 steps): 3.5 min on 32 vCPUs (Intel Xeon).", "VASP, AM05 single point with band energies (28 atoms, 16 k-points, bands at 66 k-points): 4.2 min on 32 vCPUs (AMD EPYC).", "Together these used 6.1 vCPU-hours."]}}